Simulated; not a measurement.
{"formula": "NaTl3Te2", "space_group": "C2/m", "property": "Bader charges", "method": {"name": "r²SCAN+rVV10, with Bader's analysis of the density", "program": "our DFT code", "known_error": "In our tests on over 100 crystals, our DFT code's and VASP's mean charges of an element differed by 0.01 e in the median, and by about 0.3 e at most, in perchlorates, where our DFT code's match a calculation with all the electrons."}, "notes": ["A Bader charge is not an oxidation state: in a salt it's usually smaller, and in an alloy it also counts how the atoms share the space.", "Our own script averages the atoms' charges, and gives any maximum of the density on a bond between two like atoms of a non-metal or metalloid to those atoms.", "The values leave out spin–orbit coupling.", "The remaining notes are on the crystal's structure and ground state.", "Without spin–orbit coupling, a narrow gap in r²SCAN+rVV10 of a compound of Sb, Te, Hg or Tl can be too wide as well as too narrow.", "With spin–orbit coupling a gap in r²SCAN+rVV10 is usually too narrow, so it needn't be nearer the real one than the gap without."], "structure": {"cell": {"a": 17.339, "b": 4.683, "c": 12.246, "beta": 119.19}, "sites": [["Na", "4i", 0.0837, 0, 0.1707], ["Tl", "4i", 0.1525, 0, 0.5411], ["Tl", "4i", 0.2707, 0, 0.8669], ["Tl", "4i", 0.4287, 0, 0.2682], ["Te", "4i", 0.1161, 0, 0.9419], ["Te", "4i", 0.3657, 0, 0.6478]], "relaxed_in": "r²SCAN+rVV10", "starting_structure": "a calculated one from the Alexandria database"}, "values": {"mean_charges_e": {"Na": 0.83, "Tl": 0.35, "Te": -0.94}, "mean_basin_volumes_Å3": {"Na": 10.7, "Tl": 36.7, "Te": 47.8}}, "ground_state": {"method": "r²SCAN+rVV10", "program": "our DFT code", "energy_above_hull_meV_per_atom": 68, "magnetic_order": "none"}, "run_times": {"this_property": ["Our DFT code, r²SCAN+rVV10 single point with Bader charges (12 atoms, 108 k-points): 19 s on 16 vCPUs (Intel Xeon)."]}}